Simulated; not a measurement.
{"step": "Mo((CH3)3CN)2(N(CH3)2)2* + O* → Mo(CH3C(CH2)(CH3)N)((CH3)3CN)(N(CH3)2)2* + OH*", "covered_by": "O*, 13 in the cell, or 7.8 a nm²", "face": "Mo(321)", "about": "Part of a network of reactions for the thermal atomic layer deposition of Mo on itself. The slab was cut from the crystal at rev-vdW-DF2's lattice (a = 3.149 Å), and is 8.2 Å thick, with its lowest 45% of atoms held. It has narrow (110) terraces, between close-packed steps. In rev-vdW-DF2's tests of this slab with Cl, CO and an adatom, a finer k-mesh than the energies' moved an energy of adsorption by up to 0.02 eV (0.9%), a wider cell (where the site was the same) by 0.010 eV (0.5%), and more held layers by 0.007 eV (0.4%), where the percentages are of those energies' mean size.", "method": "Plane-wave PAW DFT in our DFT code. rev-vdW-DF2 made the structures and vibrations, from starts that learned potentials proposed, and r²SCAN+rVV10, optB88-vdW and RPBE are single points on those structures. optB88-vdW is close kin to rev-vdW-DF2, so their agreement shows little. RPBE has no dispersion, so it binds large fragments too weakly, to the slab and to each other. A star marks what is adsorbed. Energies are electronic, with no zero-point energy unless they say so. PET-MAD ran with D3 dispersion. The slab is Mo99, with its lowest 45 atoms held, in a cell of 1.67 nm² by 27.5 Å, with a dipole correction. Its k-mesh is 2×2 shifted for structures and 2×2 shifted for energies, which are extrapolated from a Gaussian smearing of 0.2 eV. Each energy had a search for lower electronic states. rev-vdW-DF2's also tested for a magnet, and the other methods have spin only where it found one. In a bond or a structure the slab's atoms are marked (s) and the layer's (l), and z is from the slab's highest atom under the layer alone. Atoms count as bonded within 1.22 times the sum of their covalent radii plus 0.1 Å, and hollows of different stacking aren't told apart. Wavenumbers are with the slab held still, so by the reduced mass the stretch of a bond to one of its atoms is too low, by up to about half where that atom is much the lighter. The layer is held still too, so the stretch of a heavy atom's bond to one of its light atoms can be several times too low. The layer's copies are spectators, and whatever the equation names is added to them. Every structure has that same count, which stay whole on the slab but are arranged anew, and its energy is taken against the layer alone, as its own search arranged it, which needn't be the lowest way. What is added can squeeze the spectators into the rest of a small cell, which can cost more than on a wide face at this coverage. Only a metal atom that is added, bare or in a complex, may bond to spectators, and not if one of its ligands is their like. Any other bond to one counts as another species, and so as another step. Whether such a layer would form, or last at a process's temperature, isn't tested here. Each reactant and product is at its lowest found, in a cell of its own with the whole layer. But Mo((CH3)3CN)2(N(CH3)2)2* was sought by landing the free molecule, so a lower form may lie behind a barrier. A path may pass through such a form, and the values still count from the given one.", "the_layer_alone_in_rev-vdW-DF2": {"copies_by_their_bonds": {"O to 3 Mo": 13}}, "search": "The learned potential PET-MAD began 18 scans and 40 guesses with the bonds half made, tried tops in 64 further arrangements of the spectators, and refined the lowest. Another search began from a low pose of Mo((CH3)3CN)2(N(CH3)2)2* that DFT had relaxed. DFT tried only the lowest few paths, and a lower one may exist. Moves between sites, of the spectators too, are taken to be faster than the step.", "known_errors": ["Against 15 barriers of small molecules on Ru, Rh, Ir and NiAl, derived from measurements (three are those of functionals that match molecular beams, one of them RPBE), the mean absolute error was 0.41 eV (46% of the mean size) in rev-vdW-DF2, 0.50 (55%) in r²SCAN+rVV10, 0.35 (39%) in optB88-vdW and 0.16 (18%) in RPBE. On average rev-vdW-DF2 put the 7 from the gas 0.56 eV (77%) too low, the 5 splittings on the surface 0.29 eV (31%) too low and the 3 recombinations 0.28 eV (22%) too high. In rev-vdW-DF2, 29 differences between them of over 0.2 eV (0.87 on average) were 58% off, and 86% had the right sign. So rev-vdW-DF2 missed our pass mark (0.2 eV and 25%, with differences under 50% off and 85% right in sign). RPBE met it. Trends between faces are barely tested. No measured case had a halogen, a precursor or a large ligand, or was on Mo or a silicide.", "In all 26 whole reactions that were checked against tabulated enthalpies (of metal halides, carbonyls and RuO₄), all four methods put the way from the gaseous precursor to the film too far uphill, by a mean 1.6 to 1.9 eV a molecule (47% to 57% of the mean size). Their spread doesn't show this error, and how it's shared among the steps is unknown.", "That check is of clean faces. Among spectators only two values were checked, water's binding among O on Ru and CO's barrier to burning among O on Rh (with 0.44 of a layer, against the measured 0.5), and the mean absolute error was 0.18 eV (20% of the mean size) in rev-vdW-DF2, 0.33 (37%) in r²SCAN+rVV10, 0.18 (21%) in optB88-vdW and 0.27 (30%) in RPBE. These are too few for a pass.", "A lower arrangement may exist. A fragment that is no step's reactant has seldom had such a start.", "Of 161 random states and tops on covered faces, a search twice as long from another seed found one lower by over 0.1 eV for 29 (18%), by 1.12 eV at most, and only a higher one for 25. It found one for 1 of the 2 that had none.", "In 14 random cases with no spin in the narrower cells, VASP's r²SCAN+rVV10 gave the saddles' heights over their two ends within 0.008 eV of this program's on average (1.0% of their mean size), and 0.04 eV at worst."], "outcome": "The top is a saddle that was converged on DFT's forces, with a negative curvature along its mode. DFT relaxations from its two sides gave the structures before and after it. Those could stop at 0.05 eV/Å, so either may be a shelf and no true minimum.", "top_above_the_reactants_eV": {"covered": {"rev-vdW-DF2": 1.41, "r²SCAN+rVV10": 1.4, "optB88-vdW": 1.5, "RPBE": 1.64, "range": "0.24 eV, 16% of their mean size (0.10 eV without RPBE)"}}, "rates": {"about": "By transition-state theory, at kT/h over the highest in free energy of the top and the two sides, with no tunnelling, diffusion or count of equivalent paths. Where two fragments meet, a constant is per site, and is to be multiplied by both coverages. The adsorbate's atoms vibrate harmonically on a rigid slab, with imaginary modes and those under 50 cm⁻¹ raised to that, which understates the entropy of what is loosely bound. They leave out the layer's own vibrations and the entropy of its arrangements. The products apart have no energy here, so no rise to them is counted.", "°C": [200, 300, 400], "forward": {"rev-vdW-DF2_zero_point_change_to_the_top_eV": -0.14, "rev-vdW-DF2_prefactor_over_the_top_at_300_°C_per_s": "1.1e+12", "log10_rate_constant_per_s": {"rev-vdW-DF2": [-1.6, 0.8, 2.5], "r²SCAN+rVV10": [-1.5, 0.9, 2.6], "optB88-vdW": [-2.5, 0.0, 1.8], "RPBE": [-4.0, -1.2, 0.8], "range": [2.5, 2.1, 1.8], "range_without_RPBE": [1.0, 0.9, 0.8]}}}, "in_rev-vdW-DF2": {"apart": {"Mo((CH3)3CN)2(N(CH3)2)2*": "Mo to 4 Mo; N to 2 Mo (×2); N to 1 Mo", "O*": "O to 3 Mo"}, "along_the_path": {"before": {"eV_against_the_top_on_the_structures_mesh": -0.9, "parting_C11–H14_Å": 1.11, "forming_H14–O48_Å": 2.38, "bonded": "Mo to 4 Mo; N to 2 Mo (×2); N to 1 Mo; O to 3 Mo"}, "top": {"eV_against_the_top_on_the_structures_mesh": 0.0, "parting_C11–H14_Å": 1.47, "forming_H14–O48_Å": 1.21, "bonded": "Mo to 5 Mo; C to 1 Mo; N to 2 Mo (×2); N to 1 Mo; O to 3 Mo"}, "after": {"eV_against_the_top_on_the_structures_mesh": -0.52, "parting_C11–H14_Å": 2.6, "forming_H14–O48_Å": 0.98, "bonded": "Mo to 4 Mo; C to 1 Mo; C to 2 Mo; N to 2 Mo (×2); N to 1 Mo; O to 2 Mo"}}, "at_the_top": {"bonds_to_the_slab_Å": {"Mo1–Mo(s)": [2.51, 2.67, 2.98, 3.39, 3.44], "C11–Mo(s)": [2.36], "N15–Mo(s)": [2.04, 2.19], "N29–Mo(s)": [2.01, 2.18], "N34–Mo(s)": [2.29], "O48–Mo(s)": [2.06, 2.14, 2.19]}, "own_bonds_Å": {"C2–C6": 1.53, "C6–C7": 1.53, "C6–C11": 1.56, "Mo1–N15": 2.12, "C6–N15": 1.5, "C16–C20": 1.54, "C20–C21": 1.54, "C20–C25": 1.53, "Mo1–N29": 2.17, "C20–N29": 1.51, "Mo1–N34": 2.24, "C30–N34": 1.47, "N34–C35": 1.47, "Mo1–N43": 1.97, "C39–N43": 1.45, "N43–C44": 1.46, "H14–O48": 1.21}, "bader_charge_e": -2.16, "bader_charges_e": {"Mo1": 1.28, "C2": 0.02, "C6": 0.34, "C7": 0.03, "C11": -0.44, "N15": -1.17, "C16": 0.02, "C20": 0.32, "C21": -0.0, "C25": 0.01, "N29": -1.18, "C30": 0.29, "N34": -1.1, "C35": 0.31, "C39": 0.32, "N43": -1.04, "C44": 0.32, "O48": -1.11}, "work_function_eV": {"the_layer_alone": 4.84, "with_it": 4.01}, "wavenumbers_cm-1": "1286i 69 73 76 86 101 121 134 139 147 160 167 172 181 186 196 201 215 222 232 236 243 245 253 266 267 283 288 291 303 315 329 342 345 350 355 366 372 379 413 424 425 455 478 497 501 504 510 538 569 591 622 657 760 765 856 873 883 896 902 906 917 920 928 972 983 996 1002 1002 1021 1038 1047 1054 1094 1095 1104 1120 1133 1139 1167 1185 1186 1188 1203 1217 1221 1276 1328 1336 1340 1344 1362 1367 1375 1389 1395 1399 1403 1405 1409 1417 1419 1422 1424 1425 1428 1435 1436 1439 1444 1445 1449 1453 1461 1469 2637 2818 2855 2862 2875 2881 2916 2918 2920 2924 2938 2939 2945 2951 2955 2967 2969 2973 2986 2996 3006 3015 3037 3044 3047 3051 3059 3061 3108", "to_the_nearest_spectators_Å": ["H33–O(l) 2.19", "H41–O(l) 2.20", "H36–O(l) 2.55"]}}, "notes": ["Some of the clean face's values are from a cell of another width."], "doubts": ["Some of these results are doubtful; see the notes after them."], "notes_on_the_results": {"doubts": ["On PET-MAD 8 of 56 starts of Mo((CH3)3CN)2(N(CH3)2)2* broke up, so it may split where it reaches the slab, as most of those starts put it in a ready hole in the layer. Its state is only the lowest that stayed whole.", "In rev-vdW-DF2 3 of 7 starts of Mo((CH3)3CN)2(N(CH3)2)2* on the clean face didn't stay as they were. The lowest of those became Mo((CH3)3CN)2(N(CH3)2)* + N(CH3)2*, 1.67 eV below the given state, which may be short-lived."]}, "run_times": ["a search for a fragment's layers with the learned potential PET-MAD (139 atoms): 3,742 s on 16 vCPUs (AMD EPYC).", "anneals by molecular dynamics, and relaxations with a learned potential, and not DFT (112 atoms): 107 s on one shared H100.", "relaxations with a learned potential, and not DFT (112 atoms): 1 s on one shared H100.", "rev-vdW-DF2 relaxation of a slab in our DFT code, 5 runs (112 atoms): 113 to 196 s each on 16 vCPUs (AMD EPYC).", "rev-vdW-DF2 single point on a slab in our DFT code, with a search for lower electronic states, 4 runs (112 to 160 atoms): 52 to 1,475 s each on 16 vCPUs (AMD EPYC, Intel Xeon).", "a search for a fragment's poses with the learned potential PET-MAD (146 atoms): 4,624 s on 16 vCPUs (Intel Xeon).", "a search for a step's saddles with the learned potential PET-MAD, 3 runs (147 to 160 atoms): 3,370 to 5,258 s each on 16 vCPUs (AMD EPYC, Intel Xeon).", "a search for a fragment's poses among spectators with the learned potential PET-MAD (159 atoms): 2,274 s on 16 vCPUs (AMD EPYC).", "rev-vdW-DF2 search for a saddle and its ends in our DFT code, with the learned potential PET-MAD choosing the steps, 2 runs (160 atoms): 2,461 to 9,880 s each on 16 vCPUs (Intel Xeon).", "r²SCAN+rVV10 single point on a slab in our DFT code, with a search for lower electronic states, 2 runs (112 to 160 atoms): 340 to 417 s each on 16 vCPUs (AMD EPYC, Intel Xeon).", "optB88-vdW single point on a slab in our DFT code, with a search for lower electronic states, 2 runs (112 to 160 atoms): 109 to 316 s each on 16 vCPUs (Intel Xeon).", "RPBE single point on a slab in our DFT code, with a search for lower electronic states, 2 runs (112 to 160 atoms): 57 to 136 s each on 16 vCPUs (AMD EPYC, Intel Xeon).", "rev-vdW-DF2 force constants of an adsorbate by finite differences in our DFT code, 8 runs (160 atoms): 1,532 to 2,504 s each on 16 vCPUs (AMD EPYC, Intel Xeon)."]}